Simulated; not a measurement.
{"formula": "MgZn2IrO6", "space_group": "R3", "property": "refractive index and optical absorption", "method": {"name": "r²SCAN by independent particles, moved to HSE06's gap, without excitons, local fields, phonons or spin–orbit coupling", "program": "dft", "known_error": "We have no test on magnets, and in our tests on 54 other crystals with direct gaps over 1.2 eV, it missed the refractive index measured below the gap by 3% on average."}, "notes": ["Spin–orbit coupling, which is left out, may change the gap and this spectrum.", "The onsets share the error of HSE06's gap. In our one test on a magnet of a 4d or 5d metal HSE06's gap was about 2 eV wider than the measured one, and in 44 magnetic insulators of 3d metals it missed by 0.7 eV on average.", "The remaining notes are on the crystal's structure and ground state.", "With spin–orbit coupling a gap in r²SCAN is usually too narrow, so it needn't be nearer the real one than the gap without.", "The magnetic orders were compared without spin–orbit coupling, which is strong on Ir, and can change which is lowest.", "r²SCAN can choose the wrong magnetic order, or give one to a crystal that really has none."], "caution": "Some of these results are doubtful; see the notes after them.", "structure": {"cell": {"a": 5.157, "c": 13.647}, "sites": [["Mg", "3a", 0, 0, 0], ["Zn", "3a", 0, 0, 0.2212], ["Zn", "3a", 0, 0, 0.718], ["Ir", "3a", 0, 0, 0.5046], ["O", "9b", 0.0148, 0.7121, 0.5932], ["O", "9b", 0.0348, 0.3361, 0.0973]], "relaxed_in": "r²SCAN", "starting_structure": "a calculated one from the Alexandria database"}, "values": {"refractive_index_at_long_wavelengths": 2.82, "electronic_permittivity": 7.96, "refractive_index_at_589_nm": 4.03, "refractive_index_at_589_nm_by_polarisation": {"across c": 4.12, "along c": 3.88}, "birefringence_at_long_wavelengths": 0.168, "birefringence_at_589_nm": 1.143, "abbe_number": null, "onset_of_direct_absorption_at_1_per_μm_eV": 1.73, "onset_above_band_gap_eV": 0.15, "onset_of_direct_absorption_at_10_per_μm_eV": 1.86, "direct_absorption_at_589_nm_per_μm": 21, "efficiency_of_an_ideal_solar_cell_0.5_μm_thick_by_direct_absorption_percent": 26.2}, "ground_state": {"method": "r²SCAN", "program": "dft", "energy_above_hull_meV_per_atom": 53, "magnetic_order": "antiferromagnetic", "kind_of_order_is_decided_in_this_method": false}, "notes_on_the_results": {"notes": ["Every transition is moved up by 1.10 eV, which makes the least direct gap 1.65 eV, as in HSE06. The band gap in HSE06 is 1.57 eV, and without phonons nothing is absorbed between the two.", "The transition across r²SCAN's least direct gap is weak: its Kane energy 2|p|²/m is 0.08 eV, as a mean over polarisations (0.11 across c and 0.01 along c). No transition at that point up to 3.0 eV higher has a mean Kane energy of 1 eV.", "Some polarisation reaches 1 per μm at 1.66 eV, and at 1.81 eV all of them do, a spread of 0.16 eV. By axis, it is first reached at 1.69 eV across c and 1.77 eV along c.", "Up to 9 eV, the mean ε₂, smoothed by 0.1 eV, has peaks of 14 at 2.3 eV, 8.7 at 3.0 eV and 5.7 at 8.3 eV.", "Light of 589 nm lies above the direct gap, so the index there is the real part of a complex one, which we haven't tested and which can change fast with the wavelength. The mean index doesn't rise from 656 nm to 486, where it is 3.96 and 2.40, so it has no Abbe number.", "Sunlight (AM1.5G) offers 26.5 mA/cm² above the band gap of 1.57 eV, of which a film 500 nm thick on a mirror, with no reflection at its front, absorbs 22.4 by direct transitions. With only the radiative loss of a perfect absorber with that gap, a film's efficiency would be 26.2%. That is as uncertain as the absorption near the edge.", "The shift exceeds the gap that it corrects, so the strength of the absorption near the edge is uncertain. Where that absorption is strong, the index is uncertain too, even at long wavelengths. In a magnet one shift for all transitions is crude, and those within an ion's own shell, which colour many such crystals, are missing. Its magnetic order, with its orbitals, has less symmetry than the given structure, and so adds to any difference between polarisations. Domains, or warmth, would average that part out. If p, d or f levels of Ir form a band edge, spin–orbit coupling mixes them, which can brighten a weak or forbidden transition, though not one that parity forbids, and can shrink the spread between polarisations.", "The order of its spins splits polarisations that the given structure makes alike, so the spread of the onsets is unsure, and the birefringence may owe something to that order.", "HSE06 can hold up moments and open a false gap in a compound of a 4d or 5d metal that is really a metal, as many ruthenates and molybdates are.", "The remaining notes are on the crystal's structure and ground state.", "The magnetic order is undecided, since the states that were compared may fill their orbitals differently.", "Without a U, the gap in r²SCAN of a compound with moments on an open d shell can be several times too narrow."]}, "run_times": {"this_property": ["HSE06 single point with band energies (20 atoms, 32 k-points, bands at 2 k-points, spin-polarised): 1.8 min on 16 vCPUs (Intel Xeon).", "r²SCAN single point with independent-particle optics (20 atoms, 192 k-points, 48-point k-mesh for the optics, 148 bands, k·p interpolation between the k-points, spin-polarised): 94 s on 16 vCPUs (Intel Xeon).", "r²SCAN single point with independent-particle optics (20 atoms, 192 k-points, 1 k-point for the optics, 35 empty bands, spin-polarised): 87 s on 16 vCPUs (Intel Xeon).", "Together these used 77 vCPU-minutes."]}}